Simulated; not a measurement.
{"formula": "Li2Sr5Cl12", "space_group": "C2/m", "property": "relaxed structure and formation energy", "method": {"name": "r²SCAN+rVV10", "program": "dft"}, "notes": ["A learned potential took the relaxation's first steps, and DFT finished it. No distortion of lower symmetry was looked for, except any that an order of spins or orbitals brings, so the crystal may be unstable against one.", "The hull is built from a list of measured and predicted phases of these elements, in the same method. Most of those were relaxed by a learned potential and then loosely by DFT, which in a few left the potential's cell as it was.", "A label such as Sr1 counts that element's sites, in the structure's order.", "The formation energy is relative to bcc Li, fcc Sr (ferromagnetic in r²SCAN+rVV10, unlike the real metal; the moments lower that metal by about 8 meV per Sr atom) and Cl₂ molecules.", "Our list of phases has no other structure of this formula, so none was compared.", "The gap of a halide in r²SCAN+rVV10 is typically 25 to 35% too narrow, by our tests."], "structure": {"cell": {"a": 15.924, "b": 7.329, "c": 9.149, "beta": 106.76}, "sites": [["Li", "4g", 0, 0.226, 0], ["Sr", "2c", 0, 0, 0.5], ["Sr", "4i", 0.313, 0, 0.6583], ["Sr", "4i", 0.3155, 0, 0.1534], ["Cl", "4i", 0.0047, 0, 0.8068], ["Cl", "4i", 0.4992, 0, 0.7954], ["Cl", "8j", 0.1539, 0.2492, 0.5728], ["Cl", "8j", 0.1674, 0.2528, 0.0892]], "relaxed_in": "r²SCAN+rVV10", "before_relaxation": {"source": "a calculated one from the Alexandria database", "space_group": "C2/m", "cell": {"a": 16.136, "b": 7.446, "c": 9.312, "beta": 106.81}, "sites": [["Li", "4g", 0, 0.2224, 0], ["Sr", "2c", 0, 0, 0.5], ["Sr", "4i", 0.3143, 0, 0.6591], ["Sr", "4i", 0.3153, 0, 0.1528], ["Cl", "4i", 0.0042, 0, 0.8047], ["Cl", "4i", 0.4998, 0, 0.7981], ["Cl", "8j", 0.1545, 0.2495, 0.5727], ["Cl", "8j", 0.1687, 0.2558, 0.09]]}}, "values": {"formation_energy_eV_per_atom": -2.711, "energy_above_hull_meV_per_atom": 51, "cohesive_energy_eV_per_atom": 4.22, "band_gap_eV": 5.42, "gap_is_direct": false, "least_direct_gap_eV": 5.45, "density_g_per_cm3": 2.85, "volume_Å3_per_atom": 26.91, "magnetic_order": "none", "dimensions_of_bonding": 3, "is_polar": false, "nearest_neighbours_Å": {"Li–Cl": 2.44, "Sr–Cl": 2.79}, "neighbours": {"Li": "6 Cl (2 at 2.44, 2 at 2.56 and 2 at 2.74 Å) [LiCl₆ octahedron, uneven bonds, angles 86 to 94°]", "Sr1": "6 Cl (2 at 2.79 and 4 at 2.97 Å) [SrCl₆ octahedron, angles 76 to 104°]", "Sr2 and Sr3": "7 Cl at 2.85 to 3.04 Å", "Cl1": "2 Li at 2.44 Å (86° apart) and 1 Sr at 2.79 Å", "Cl2": "2 Li at 2.74 Å and 2 Sr at 2.85 and 2.87 Å", "Cl3": "4 Sr at 2.96 to 3.04 Å", "Cl4": "1 Li at 2.56 Å and 3 Sr (1 at 2.88, 1 at 2.92 and 1 at 2.94 Å)"}, "shortest_distances_of_other_pairs_Å": {"Li–Li": 3.31}, "lowest_mixture_of_other_formulas": [{"formula": "SrCl2", "space_group": "Pnma", "share_of_atoms": 0.789, "formation_energy_eV_per_atom": -2.932, "structure_is_by_analogy": true}, {"formula": "LiCl", "space_group": "Fm-3m", "share_of_atoms": 0.21, "formation_energy_eV_per_atom": -2.126, "structure_is_from": "the Materials Project"}], "energy_above_that_mixture_meV_per_atom": 51}, "notes_on_the_results": {"notes": ["Through its 6 Cl, Li shares edges with 2 Li and 4 Sr, and corners with 4 Sr. Through its 6 Cl, Sr1 shares edges with 2 Sr, and corners with 4 Li and 8 Sr (Sr–Cl–Sr 119 to 122°). Through its 7 Cl, Sr2 shares edges with 2 Li and 7 Sr, and corners with 3 Sr. Through its 7 Cl, Sr3 shares edges with 2 Li and 6 Sr, and corners with 2 Li and 3 Sr.", "The SrCl₂ in the mixture lies 9 meV per atom below a measured form, which is in space group Fm-3m (COD 1541509).", "The relaxed crystal is itself among the listed phases, one from Alexandria.", "No moments survive from a start with parallel spins.", "The band gap is indirect, from the zone-boundary point k = (1, 0, −0.5) to Γ. The least direct gap lies at Γ. Here k is in the reciprocal axes of the conventional cell."], "on_the_method": {"known_error": "On compounds with a large volume per atom in our tests, it missed measured formation enthalpies by 0.06 eV per atom and volumes by 1.7% on average. Its competing phases and elements may have used any of our builds. Put on one zero, their energies agreed within 0.13 meV per atom in nine of ten, but about one magnetic run in fifty ended in another state."}}, "run_times": {"relaxation_and_ground_state": ["The learned potential PET-MAD, first guess at the structure, which DFT may not use (19 atoms): 15 s on 4 vCPUs (Intel Xeon).", "r²SCAN+rVV10 single point, 2 runs (19 atoms): 11 s (3×3×3 k-mesh, spin-polarised) and 17 s (96 k-points) on 16 vCPUs (Intel Xeon).", "r²SCAN+rVV10 relaxation (19 atoms, 3×3×3 k-mesh, 5 steps): 12 s on 16 vCPUs (Intel Xeon).", "r²SCAN+rVV10 single point with band energies, 2 runs (19 atoms, 30 k-points): 15 s (bands at 25 k-points) and 18 s (bands at 66 k-points) on 16 vCPUs (Intel Xeon).", "Together these used 20 vCPU-minutes."]}}